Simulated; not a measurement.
{"formula": "Ag2Ru2O7", "space_group": "C2/m", "property": "a calculation that gave no result", "of": {"calculation": "magnetocrystalline anisotropy", "settings": {"functional": "r2SCAN", "self-consistent": false}}, "method": {"name": "magnetocrystalline anisotropy, for the crystal as relaxed in r²SCAN", "program": "dft"}, "notes": ["The remaining notes are on the crystal's structure and ground state.", "r²SCAN can choose the wrong magnetic order, or give one to a crystal that really has none."], "caution": "The crystal's structure or ground state is in some doubt; see the notes after the results.", "structure": {"cell": {"a": 6.342, "b": 9.671, "c": 5.59, "beta": 99.81}, "sites": [["Ag", "4g", 0, 0.3124, 0], ["Ru", "4i", 0.2581, 0, 0.3872], ["O", "2c", 0, 0, 0.5], ["O", "4i", 0.4268, 0, 0.6894], ["O", "8j", 0.2261, 0.1532, 0.2147]], "relaxed_in": "r²SCAN", "starting_structure": "a calculated one from the Alexandria database"}, "ground_state": {"method": "r²SCAN", "program": "dft", "energy_above_hull_meV_per_atom": 40, "magnetic_order": "antiferromagnetic"}, "notes_on_the_results": {"notes": ["The anisotropy is not settled, since second variation couldn't be solved, and self-consistent runs alone aren't made for an order of so low a symmetry. The finest k-mesh has 60 points, with a smearing of 0.05 eV.", "The remaining notes are on the crystal's structure and ground state.", "The crystal lies 40 meV per atom above another structure of this formula, one built by analogy with a form of Ag₂Ir₂O₇, in space group Fd-3m.", "Without a U, the gap in r²SCAN of a compound with moments on an open d shell can be several times too narrow.", "The ground state leaves out spin–orbit coupling, which is strong on Ru, and can change or remove the moments, and with them the order and any gap."]}, "run_times": {"this_calculation": ["r²SCAN single point with force-theorem magnetic anisotropy, stopped by an error (22 atoms, 60 k-points, spin-polarised): 49 s on 16 vCPUs (AMD EPYC).", "r²SCAN single point (22 atoms, 60 k-points, spin-polarised): 22 s on 16 vCPUs (AMD EPYC).", "pymatgen, Ewald sums of magnetic dipoles: 1 s on 4 vCPUs (Intel Xeon).", "Together these used 19 vCPU-minutes."]}}